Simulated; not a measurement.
{"formula": "SbSiTe3", "space_group": "R-3", "property": "relaxed structure and formation energy", "method": {"name": "r²SCAN+rVV10", "program": "dft", "known_error": "On layered crystals in our tests, it missed measured formation enthalpies by 0.08 eV per atom and volumes by 1.9% on average. Its competing phases and elements may have used any of our builds. Put on one zero, their energies agreed within 0.13 meV per atom in nine of ten, but about one magnetic run in fifty ended in another state."}, "notes": ["A learned potential took the relaxation's first steps, and DFT finished it. No distortion of lower symmetry was looked for, except any that an order of spins or orbitals brings, so the crystal may be unstable against one.", "The values with spin–orbit coupling rest on a further run, with no atom moved. All the others leave it out.", "The hull is built from a list of measured and predicted phases of these elements, in the same method. Most of those were relaxed by a learned potential and then loosely by DFT, which in a few left the potential's cell as it was.", "The formation energy is relative to rhombohedral Sb, diamond Si and trigonal Te.", "Our list of phases has no other structure of this formula, so none was compared.", "Without spin–orbit coupling, a narrow gap in r²SCAN+rVV10 of a compound of Sb, Te, Hg or Tl can be too wide as well as too narrow.", "With spin–orbit coupling a gap in r²SCAN+rVV10 is usually too narrow, so it needn't be nearer the real one than the gap without."], "values": {"formation_energy_eV_per_atom": -0.138, "energy_above_hull_meV_per_atom": 0, "cohesive_energy_eV_per_atom": 3.16, "band_gap_eV": 0.72, "gap_is_direct": true, "least_direct_gap_eV": 0.72, "density_g_per_cm3": 5.46, "volume_Å3_per_atom": 32.43, "magnetic_order": "none", "formation_energy_with_spin_orbit_eV_per_atom": -0.129, "band_gap_with_spin_orbit_eV": 0.5, "least_direct_gap_with_spin_orbit_eV": 0.5, "dimensions_of_bonding": 2, "is_polar": false, "nearest_neighbours_Å": {"Si–Si": 2.3, "Si–Te": 2.52, "Sb–Te": 3.1}, "neighbours": {"Sb": "6 Te at 3.10 Å [SbTe₆ octahedron, angles 84 to 96°]", "Si": "1 Si at 2.30 Å and 3 Te at 2.52 Å [SiTe₃, with angles of 110°]", "Te": "1 Si at 2.52 Å and 2 Sb at 3.10 Å"}, "lowest_mixture_of_other_formulas": [{"formula": "Sb2Te3", "space_group": "R-3m", "share_of_atoms": 0.5, "formation_energy_eV_per_atom": -0.128, "structure_is_from": "the Materials Project"}, {"formula": "Si2Te3", "space_group": "P1", "share_of_atoms": 0.5, "formation_energy_eV_per_atom": -0.097, "structure_is_from": "our own calculations"}], "energy_above_that_mixture_meV_per_atom": -25}, "measured": ["Measured: band gap 0.6 eV (powder, optical absorption edge)."], "structure": {"cell": {"a": 7.204, "c": 21.642}, "sites": [["Sb", "6c", 0, 0, 0.1666], ["Si", "6c", 0, 0, 0.4468], ["Te", "18f", -0.0001, 0.3321, 0.5904]], "relaxed_in": "r²SCAN+rVV10", "before_relaxation": {"source": "a calculated one from the Open Quantum Materials Database", "space_group": "R-3", "cell": {"a": 7.275, "c": 22.413}, "sites": [["Sb", "6c", 0, 0, 0.1668], ["Si", "6c", 0, 0, 0.4482], ["Te", "18f", 0.0003, 0.3321, 0.5879]]}}, "notes_on_the_results": {"notes": ["Through its 6 Te, Sb shares edges with 3 Sb, and corners with 6 Si. Through its 3 Te, Si shares corners with 6 Sb.", "The strongest bonds, judged by their lengths, form layers, and the shortest contact between those is Te–Te at 4.08 Å.", "The relaxed crystal is itself among the listed phases, one from OQMD.", "No moments survive from a start with parallel spins.", "The band gap is direct, at the zone-boundary point k = (0, 0, 1.5). Here k is in the reciprocal axes of the conventional cell."]}, "run_times": {"relaxation_and_ground_state": ["The learned potential PET-MAD, first guess at the structure, which DFT may not use (10 atoms): 20 s on 4 vCPUs (Intel Xeon).", "r²SCAN+rVV10 single point, 2 runs (10 atoms): 8 s (50 k-points) and 10 s (25 k-points, spin-polarised) on 4 vCPUs (Intel Xeon 6975P-C).", "r²SCAN+rVV10 relaxation, 2 runs (10 atoms): 14 s (25 k-points, 7 steps) and 19 s (5×5×5 k-mesh, 3 steps) on 4 vCPUs (Intel Xeon).", "r²SCAN+rVV10 single point with band energies, 4 runs (10 atoms, 81 k-points): from 11 s (bands at 38 k-points) to 28 s (bands at 30 k-points) on 4 vCPUs, summing to 68 s.", "r²SCAN+rVV10+SOC single point with band energies (10 atoms, 50 k-points, bands at 9 k-points): 17 s on 4 vCPUs (AMD EPYC 9R45).", "r²SCAN+rVV10+SOC single point with band energies (10 atoms, 50 k-points, with a search for the band edges over many further k-points): 13 s on 16 vCPUs (AMD EPYC).", "Together these used 14 vCPU-minutes."]}}